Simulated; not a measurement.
{"fragment": "C2H6", "formula": "C2H6", "face": "D0₂₃-ZrAl₃(110)", "about": "Part of a network of reactions for the thermal atomic layer deposition of ZrAl3 on itself. The slab was cut from the crystal at rev-vdW-DF2's lattice (a = 4.007, c = 17.296 Å), and is 8.6 Å thick, with its lowest 57% of atoms held and Al outermost. In rev-vdW-DF2 it had the lowest surface energy of 26 endings of 5 low-index faces that aren't polar, each in its smallest cell, at chemical potentials midway between those of the film's equilibria with its two neighbouring solids. In rev-vdW-DF2's tests of this slab with Cl, CO and an adatom, a finer k-mesh than the energies' moved an energy of adsorption by up to 0.03 eV (1.9%), a wider cell (where the site was the same) by 0.01 eV (0.7%), and more held layers by 0.05 eV (3.6%), where the percentages are of those energies' mean size. The film is taken to be this form of the crystal, though it may grow in another, or be amorphous.", "method": "Plane-wave PAW DFT. rev-vdW-DF2 made the structures and vibrations, from starts that learned potentials proposed, and r²SCAN+rVV10, optB88-vdW and RPBE are single points on those structures. optB88-vdW is close kin to rev-vdW-DF2, so their agreement shows little, and RPBE has no dispersion, so it binds large fragments too weakly. A star marks what is adsorbed. Each fragment is alone in its cell on a clean face, where a film that grows is crowded and rough. Energies are electronic, with no zero-point energy unless they say so. The slab is Al66Zr18, with its lowest 48 atoms held, in a cell of 1.47 nm² by 25 Å, with a dipole correction. Its k-mesh is 2×2 shifted for structures and 3×3 shifted for energies, which are extrapolated from a Gaussian smearing of 0.2 eV. Each energy had a search for lower electronic states. rev-vdW-DF2's also tested for a magnet, and the other methods have spin only where it found one. Free molecules and solids were relaxed in rev-vdW-DF2 too, in cells and meshes of their own, and each method has one cutoff for them and the slab. Atoms count as bonded within 1.22 times the sum of their covalent radii plus 0.1 Å, and hollows of different stacking aren't told apart. Wavenumbers are with the slab held still, so by the reduced mass the stretch of a bond to one of its atoms is too low, by up to about half where that atom is much the lighter.", "search": "The learned potential PET-MAD relaxed 40 starts, which were made by docking it at random sites. It then tried 16 changes to the lowest. Another learned potential relaxed 96 more starts. DFT relaxed 5 of the proposed structures.", "known_errors": ["Against 9 binding energies of H, O and small molecules on Ru, Rh and Ir, derived from measurements, the mean absolute error was 0.33 eV (29% of the mean size) in rev-vdW-DF2, 0.49 (43%) in r²SCAN+rVV10, 0.33 (29%) in optB88-vdW and 0.29 (25%) in RPBE. In rev-vdW-DF2, all of them were too strong. RPBE's error is mostly that of NH₃ and two alkanes, which it binds too weakly or not at all. In rev-vdW-DF2, 7 differences between them of over 0.2 eV (0.61 on average) were 25% off, and 100% had the right sign. So rev-vdW-DF2 missed our pass mark (0.2 eV and 25%, with differences under 50% off and 85% right in sign). Trends between faces are barely tested. No measured case had a halogen, a precursor or a large ligand, or was on Mo or a compound.", "A random 75 early fragments were searched again, about three times as hard and from another seed. In rev-vdW-DF2 that found a state over 0.1 eV lower (3% of a mean formation energy) in 6 of them, by at most 0.8 eV. The larger ones among them had had about 50 to 65 starts on PET-MAD, where later ones have 112."], "adsorption_energy_eV": {"reaction": "C2H6(g) → C2H6*", "rev-vdW-DF2": -0.21, "r²SCAN+rVV10": -0.21, "optB88-vdW": -0.26, "RPBE": 0.08, "range": "0.34 eV, 179% of their mean size (0.05 eV without RPBE)", "signs": "differ, but only by RPBE's"}, "formation_energy_eV": {"reaction": "2 CH4(g) → C2H6* + H2(g)", "rev-vdW-DF2": 0.5, "r²SCAN+rVV10": 0.6, "optB88-vdW": 0.45, "RPBE": 0.9, "range": "0.45 eV, 73% of their mean size (0.15 eV without RPBE)", "signs": "agree"}, "desorption": {"about": "Whole, by detailed balance with an ideal gas, assuming that every collision sticks with no barrier, on 15 sites a nm². It may react sooner. The adsorbate's atoms vibrate harmonically on a rigid slab, with imaginary modes and those under 50 cm⁻¹ raised to that, which understates the entropy of what is loosely bound.", "°C": [200, 300, 400], "rev-vdW-DF2_zero_point_change_on_adsorbing_eV": 0.01, "free_energy_of_adsorption_at_10_Pa_eV": {"rev-vdW-DF2": [0.71, 0.89, 1.07], "r²SCAN+rVV10": [0.72, 0.9, 1.08], "optB88-vdW": [0.67, 0.85, 1.02]}, "log10_rate_constant_per_s": {"rev-vdW-DF2": [11.8, 12.0, 12.1], "r²SCAN+rVV10": [11.8, 12.0, 12.1], "optB88-vdW": [11.3, 11.6, 11.7], "range": [0.5, 0.4, 0.4]}, "unbound_at_this_structure_or_too_weakly_bound_for_a_rate_in": ["RPBE"]}, "in_rev-vdW-DF2": {"bonded": "no bond to the slab", "bonds_to_the_slab_Å": "none, and the nearest contact is 3.06 Å", "own_bonds_Å": {"C1–H2": 1.1, "C1–H3": 1.1, "C1–H4": 1.1, "C1–C5": 1.53, "C5–H6": 1.1, "C5–H7": 1.1, "C5–H8": 1.1}, "bader_charge_e": -0.05, "bader_charges_e": {"C1": 0.03, "H2": -0.02, "H3": -0.03, "H4": -0.01, "C5": 0.03, "H6": -0.01, "H7": -0.03, "H8": -0.01}, "work_function_eV": {"clean": 4.21, "with_it": 4.16}, "largest_move_of_a_slab_atom_Å": 0.01, "wavenumbers_cm-1": "8i 26 41 51 69 83 305 793 799 983 1173 1178 1358 1366 1441 1442 1448 1449 2919 2924 2972 2978 3002 3008", "structure_Å": "C1 0.00 0.00 3.29; H2 0.17 1.00 2.86; H3 0.64 -0.71 2.74; H4 0.35 0.02 4.33; C5 -1.47 -0.40 3.20; H6 -1.64 -1.41 3.60; H7 -1.82 -0.40 2.15; H8 -2.11 0.29 3.76"}, "run_times": ["a search for a fragment's poses with the learned potential PET-MAD (92 atoms): 174 s on 16 vCPUs (AMD EPYC).", "relaxations with a learned potential, and not DFT (92 atoms): 9 s on one shared H100.", "rev-vdW-DF2 relaxation of a slab, 6 runs (84 to 92 atoms): 34 to 299 s each on 16 vCPUs (AMD EPYC, Intel Xeon).", "rev-vdW-DF2 single point on a slab, with a search for lower electronic states, 3 runs (84 to 92 atoms): 63 to 272 s each on 16 vCPUs (AMD EPYC, Intel Xeon).", "r²SCAN+rVV10 single point on a slab, with a search for lower electronic states, 2 runs (84 to 92 atoms): 99 to 154 s each on 16 vCPUs (AMD EPYC, Intel Xeon).", "optB88-vdW single point on a slab, with a search for lower electronic states, 2 runs (84 to 92 atoms): 56 to 86 s each on 16 vCPUs (AMD EPYC, Intel Xeon).", "RPBE single point on a slab, with a search for lower electronic states, 2 runs (84 to 92 atoms): 31 to 44 s each on 16 vCPUs (AMD EPYC).", "rev-vdW-DF2 force constants of an adsorbate by finite differences in the DFT code, 2 runs (92 atoms): 275 to 499 s each on 16 vCPUs (AMD EPYC, Intel Xeon)."]}